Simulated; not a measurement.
{"formula": "YAlO3", "space_group": "Pnma", "property": "point defect", "of": {"defect": "O vacancy", "site": ["O", "4c", 0.4783, 0.25, 0.584]}, "method": {"name": "HSE06 supercell at one k-point, with the atoms relaxed from where r²SCAN left them after a search in PBEsol, and corrected for its size, with r²SCAN's changes of energy in a larger supercell of 200 atoms", "program": "VASP 6.6.1, with our DFT code for the band gap and the permittivities, and pydefect 0.10.1 for the correction", "known_error": "Seven anion vacancies' levels were 0.5 eV from measured ones on average; those tests had no larger supercell and no relaxation in the hybrid."}, "notes": ["The remaining notes are on the crystal's structure and ground state.", "The gap in r²SCAN is typically 20 to 30% too narrow, by our tests."], "caution": "Some of these results are doubtful; see the notes after them.", "values": {"host_band_gap_eV": 7.43, "stable_charges": [2, 1, 0, -1, -2], "further_charges_may_be_stable": true, "transition_levels": [{"charges": "+2/+1", "above_valence_band_eV": 3.49, "below_conduction_band_eV": 3.94}, {"charges": "+1/0", "above_valence_band_eV": 4.13, "below_conduction_band_eV": 3.3}, {"charges": "0/-1", "above_valence_band_eV": 6.62, "below_conduction_band_eV": 0.81}, {"charges": "-1/-2", "above_valence_band_eV": 6.79, "below_conduction_band_eV": 0.64}], "capture_of_a_carrier": {"charge_before": 2, "captures": "electron", "zero_phonon_line_eV": 3.94, "relaxation_energy_eV": 1.27, "mean_phonon_energy_meV": 64, "huang_rhys_factor": 19.8, "classical_barrier_to_nonradiative_capture_eV": 1.4, "emission_peak_if_radiative_eV": 2.67, "emission_width_at_300_K_eV": 0.73}}, "structure": {"cell": {"a": 5.326, "b": 7.378, "c": 5.18}, "sites": [["Y", "4c", 0.0528, 0.25, 0.4879], ["Al", "4a", 0, 0, 0], ["O", "4c", 0.4783, 0.25, 0.584], ["O", "8d", 0.2066, 0.5443, 0.7063]], "relaxed_in": "r²SCAN", "starting_structure": "a calculated one from the Materials Project"}, "ground_state": {"method": "r²SCAN", "program": "our DFT code", "energy_above_hull_meV_per_atom": 0, "magnetic_order": "none"}, "notes_on_the_results": {"notes": ["Charges from +2 to −4 were calculated, in a supercell of 80 atoms whose images lie 10.4 Å apart. There, at one mean-value k-point, away from Γ, VASP relaxed 35 defect structures with PBEsol, and then, with r²SCAN, the best at each charge that the defect held. A relaxation stops, often at its first step in the second functional, once it is predicted to gain under 4 meV more in the first or 8 meV in the second, and that gain is counted. One that runs out of steps may have up to 50 meV left. The size correction (after Kumagai and Oba) uses a static permittivity of 16.2 to 17.6 by axis. Each of two sites of O had its own search through the charges. The numbers here are for the site O1, on which the defect costs least in r²SCAN, to within 0.1 eV, in mid-gap.", "VASP then relaxed the perfect cell and seven of the defect's structures in HSE06, on the same lattice. The perfect cell's atoms moved by up to 0.02 Å, which gained 0.04 eV, and the defect's structures were given the same moves beforehand. The valence-band top is the perfect cell's highest level, moved by r²SCAN's step from its k-point to the true top. The gap of 7.43 eV is HSE06's by our DFT code on r²SCAN's structure, plus the 0.07 eV by which relaxing widened it at the cell's k-point.", "The study in r²SCAN has these doubts. A charge more negative than −2 would be unusual for this defect, and isn't counted. Whether a charge more negative than −2 is stable isn't known, since that turns on an energy that this method can't give. The hybrid started only from its structures, so a level beside a charge of −3 isn't settled here either.", "With r²SCAN, VASP also relaxed the states that are stable or nearly so in a larger supercell, of 200 atoms whose images lie 13.8 Å apart, and corrected them likewise. That changed their energies by −0.12 eV at +2, −0.02 eV at +1, +0.01 eV at 0, +0.02 eV at −1, −0.10 eV at −2 and −0.24 eV at −3. HSE06 wasn't run in that cell, and its energies at those charges are given the same changes. A still larger cell might move a level by up to as much again, either way.", "As the Fermi level rises through the gap, the defect's charge seems to go from +2 to +1, then 0, then −1, then −2, then −3. (+2/+1) lies 3.49 eV above the valence-band top and 3.94 eV below the conduction-band bottom. (+1/0) lies 4.13 eV above the valence-band top and 3.30 eV below the conduction-band bottom. (0/−1) lies 6.62 eV above the valence-band top and 0.81 eV below the conduction-band bottom. (−1/−2) lies 6.79 eV above the valence-band top and 0.64 eV below the conduction-band bottom. (−2/−3) isn't settled, and came out 7.07 eV above the valence-band top and 0.36 eV below the conduction-band bottom.", "Counting from the valence-band top, the study from r²SCAN's energies, in HSE06's gap of 7.36 eV on r²SCAN's structure, has (+2/+1) at 3.48 eV; (+1/0) at 4.21 eV; (0/−1) at 6.56 eV; (−1/−2) at 6.83 eV; (−2/−3) at 7.20 eV. Not all of that study's levels are settled.", "At a charge of +2, its 2 nearest Al (at first 1.90 Å away) move about 0.25 Å outwards, and its 2 nearest Y (at first 2.25 to 2.31 Å away) move about 0.15 Å outwards. At a charge of +1, with one unpaired electron and 50% of the atoms' spin on two Y, its 2 nearest Al (at first 1.90 Å away) move about 0.15 Å outwards, and its 2 nearest Y (at first 2.25 to 2.31 Å away) move about 0.05 Å outwards. At a charge of 0, its 2 nearest Al (at first 1.90 Å away) move by under 0.05 Å on average, and its 2 nearest Y (at first 2.25 to 2.31 Å away) move about 0.05 Å inwards. At a charge of −1, with one unpaired electron and 71% of the atoms' spin on two Y, its 2 nearest Al (at first 1.90 Å away) move about 0.05 Å inwards, and its 2 nearest Y (at first 2.25 to 2.31 Å away) move about 0.1 Å inwards. At a charge of −2, with two unpaired electrons and 46% of the atoms' spin on one Y, its 2 nearest Al (at first 1.90 Å away) move about 0.05 Å inwards, and its 2 nearest Y (at first 2.25 to 2.31 Å away) move by 0.1 to 0.4 Å inwards.", "The defect's own relaxation in HSE06 gained 0.01 eV at +2, 0.00 eV at +1, 0.00 eV at 0, 0.01 eV at −1, 0.01 eV at −2, 0.02 eV at −3 and 0.03 eV at −4.", "At a charge of +2 the defect can capture an electron from the conduction-band bottom, which frees 3.94 eV. The atoms then move, by 2.2 amu^½ Å in mass-weighted distance, and give 1.27 eV to phonons, so the emission peaks at 2.67 eV. Of that relaxation, 0.45 eV is the correction for the cell's size, mostly for the ions' polarisation beyond it. The motion and its forces are only those within the cell. By the forces that set off that motion, the phonons' mean energy is 64 meV, and so the Huang–Rhys factor is 20. That makes the band 0.67 eV wide at half its height in the cold, and 0.73 eV at 300 K. The two states' parabolas cross 1.4 eV up, which is the classical barrier to capture without light. Any error in HSE06's gap passes into these energies. Stiff modes rule the phonons' mean energy, so the Huang–Rhys factor is a lower bound. In our one test, HSE06 put the emission of C in GaN 0.6 eV too low.", "At a charge of −3 the defect has more electrons than its kind usually holds. The extra electrons may be trapped on the host's atoms beside it, and no run shows whether they would be lower if trapped far away.", "The levels on the other site are only for information, and are from r²SCAN's energies in the first supercell, counted from HSE06's valence-band top. On O2 it costs 0.05 eV more in mid-gap, and has (+2/+1) at 3.46 eV; (+1/0) at 4.20 eV; (0/−1) at 6.62 eV; (−1/−2) at 6.99 eV.", "Each charge's spin was chosen at a k-point that splits degenerate levels, and in PBEsol unless another came close there, so a higher one may be the true one. An element's sites are numbered in the order in which the structure lists them.", "The charge −1 is stable by only 0.08 eV, which is within this method's error, so it may not be stable at all. In the study in r²SCAN, the last electron at a charge of −2 is bound hardly more deeply, if at all, than one that traps itself in the perfect crystal, which gains 0.43 eV with its self-interaction avoided. So it may belong or pass to the host, and that charge may not be stable. HSE06 often makes so wide a gap too narrow, by a few tenths of an eV or, in the widest, by over 2 eV, so levels may lie further from one edge or both than is given, and one just inside the true gap may be missed."]}, "run_times": {"this_property": ["Our DFT code, r²SCAN single point (20 atoms, 54 k-points): 7 s on 4 vCPUs (Intel Xeon 6975P-C).", "Our DFT code, HSE06 single point with band energies (20 atoms, 24 k-points, bands at 6 k-points): 25 s on 16 vCPUs (Intel Xeon 6975P-C).", "Our DFT code, r²SCAN single point with band energies (20 atoms, 96 k-points, bands at 4 k-points): 18 s on 4 vCPUs (Intel Xeon Platinum 8488C).", "Our DFT code, r²SCAN DFPT Γ-point phonons, permittivity and Born charges with their ground state (20 atoms, 54 k-points, further k-points of its own for the field's response): 4 s on one H100 GPU.", "pydefect, finite-size charge corrections, 58 runs: 2 to 5 s each on 4 vCPUs, summing to 2.4 min.", "Its runs, timed or not, include those on the perfect crystal, and the semilocal search for the defect's structures."]}}